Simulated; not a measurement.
{"formula": "Ca6Ag2S", "space_group": "P2_1/c", "property": "relaxed structure and formation energy", "method": {"name": "r²SCAN", "program": "dft", "known_error": "On alloys and other crystals with few anions or none in our tests, it missed measured formation enthalpies by 0.05 eV per atom and volumes by 1.5% on average. Its competing phases and elements may have used any of our builds. Put on one zero, their energies agreed within 0.13 meV per atom in nine of ten, but about one magnetic run in fifty ended in another state."}, "notes": ["A learned potential took the relaxation's first steps, and DFT finished it. No distortion of lower symmetry was looked for, except any that an order of spins or orbitals brings, so the crystal may be unstable against one.", "The hull is built from a list of measured and predicted phases of these elements, in the same method. Most of those were relaxed by a learned potential and then loosely by DFT, which in a few left the potential's cell as it was.", "In our tests the cohesive energies of 22 transition metals missed by 0.4 eV per atom on average, and a compound carries its elements' errors in proportion.", "The states at the Fermi level are averaged over about 0.1 eV.", "A label such as Ca1 counts that element's sites, in the structure's order.", "The formation energy is relative to fcc Ca, fcc Ag and orthorhombic S₈.", "Our list of phases has no other structure of this formula, so none was compared."], "structure": {"cell": {"a": 6.975, "b": 7.918, "c": 12.295, "beta": 123.35}, "sites": [["Ca", "4e", 0.1155, 0.0375, 0.2527], ["Ca", "4e", 0.2257, 0.6849, 0.064], ["Ca", "4e", 0.3905, 0.1803, 0.0614], ["Ag", "4e", 0.3007, 0.1087, 0.7555], ["S", "2a", 0, 0, 0]], "relaxed_in": "r²SCAN", "before_relaxation": {"source": "a calculated one from the Alexandria database", "space_group": "P2_1/c", "cell": {"a": 6.953, "b": 7.968, "c": 12.3, "beta": 123.59}, "sites": [["Ca", "4e", 0.1185, 0.0363, 0.2541], ["Ca", "4e", 0.2214, 0.6835, 0.0618], ["Ca", "4e", 0.3935, 0.1812, 0.0606], ["Ag", "4e", 0.3013, 0.1098, 0.7543], ["S", "2a", 0, 0, 0]]}}, "values": {"formation_energy_eV_per_atom": -0.631, "energy_above_hull_meV_per_atom": 72, "cohesive_energy_eV_per_atom": 2.99, "band_gap_eV": 0.0, "states_at_fermi_level_per_eV_per_atom": 0.7, "unenhanced_sommerfeld_coefficient_mJ_per_K2_per_mol_of_atoms": 1.64, "density_g_per_cm3": 2.86, "volume_Å3_per_atom": 31.51, "magnetic_order": "none", "dimensions_of_bonding": 3, "is_polar": false, "nearest_neighbours_Å": {"Ca–S": 2.76, "Ca–Ag": 3.08}, "neighbours": {"Ca1": "1 S at 2.76 Å and 2 Ag at 3.08 Å", "Ca2": "1 S at 2.82 Å and 3 Ag (1 at 3.14, 1 at 3.23 and 1 at 3.66 Å)", "Ca3": "1 S at 2.79 Å and 3 Ag (1 at 3.10, 1 at 3.24 and 1 at 3.50 Å)", "Ag": "8 Ca at 3.08 to 3.66 Å", "S": "6 Ca (2 at 2.76, 2 at 2.79 and 2 at 2.82 Å) [SCa₆ octahedron, angles 86 to 94°]"}, "shortest_distances_of_other_pairs_Å": {"Ca–Ca": 3.83}, "lowest_mixture_of_other_formulas": [{"formula": "Ca3Ag", "space_group": "Pnma", "share_of_atoms": 0.556, "formation_energy_eV_per_atom": -0.178, "structure_is_by_analogy": true}, {"formula": "Ca5Ag3", "space_group": "I4/mcm", "share_of_atoms": 0.222, "formation_energy_eV_per_atom": -0.257, "structure_is_from": "the Materials Project"}, {"formula": "CaS", "space_group": "Fm-3m", "share_of_atoms": 0.222, "formation_energy_eV_per_atom": -2.461, "structure_is_from": "the Materials Project"}], "energy_above_that_mixture_meV_per_atom": 72}, "notes_on_the_results": {"notes": ["No lower state came from starting with parallel or opposed spins."]}, "run_times": {"relaxation_and_ground_state": ["The learned potential PET-MAD, first guess at the structure, which DFT may not use (18 atoms): 13 s on 4 vCPUs (Intel Xeon).", "r²SCAN single point (18 atoms, 24 k-points, spin-polarised): 2.9 min on 4 vCPUs (Intel Xeon).", "r²SCAN single point, 11 runs (18 atoms): from 12 s (60 k-points, light settings) to 2.1 min (60 k-points, spin-polarised, light settings) on 16 vCPUs, summing to 13 min.", "r²SCAN relaxation (18 atoms, 72 k-points, 4 steps): 26 s on 16 vCPUs (Intel Xeon).", "r²SCAN single point with band energies (18 atoms, 90 k-points, bands at 159 k-points): 46 s on 16 vCPUs (Intel Xeon).", "Together these used 4.0 vCPU-hours."]}}